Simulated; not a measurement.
{"formula": "MgMn4Si8O22", "space_group": "P1", "property": "orbital make-up of the electronic states", "method": {"name": "r²SCAN+U (U = 1.7 eV on Mn), with Löwdin's projections of the states", "program": "our DFT code", "known_error": "In our tests on eleven compounds of Cr to Ni, VASP's U, which acts on other orbitals than our DFT code's, gave the d states 1 to 9 points more of the valence edge, in one made the lowest empty state another band's, and moved the d states' centre up by up to 0.4 eV and the anion's p down by up to 0.6 in the five where those were compared, while another choice of orbitals often changes a share by 10 to 60% of itself."}, "notes": ["Our DFT code projects the states on free atoms' orbitals, made orthogonal by Löwdin's method, and our own script averages over energy, so counts and shares are approximate.", "A shell's centre is the mean energy of the middle 80% of its filled states, over all its element's atoms, and its marks are the means around their 10% and 90% points. Its count includes its share of the bonds, so a formally empty shell has one too.", "What a shell has below the lowest energy that is counted, as in the 2s bands of N, O and F, is left out, so its count can be short.", "Energies are from the valence-band top, and states are counted down to −12 eV. A shell may have gaps between its marks, so its centre is a mean and needn't be a level. Weight in a distant band can pull a mark far out, and the centre too.", "The U lowers the filled states of the shell that it acts on and raises the empty ones, so these figures depend on its size.", "The shares of the highest filled and the lowest empty state are means over any states that are degenerate with them. Those within 0.3 eV can differ, since a flatter band nearby can outweigh that state.", "The rest of the states lies in shells that aren't named, such as most elements' outer s, or in no orbital, as between the atoms. Most metals' empty p shells aren't projected on, so their neighbours' counts and shares take in part of that weight.", "The remaining notes are on the crystal's structure and ground state.", "In our tests on oxides, the gap in r²SCAN with a U missed measured ones by 0.5 eV on average, and was about as often too wide as too narrow.", "r²SCAN+U can choose the wrong magnetic order, or give one to a crystal that really has none."], "caution": "The crystal's structure or ground state is in some doubt; see the notes after the results.", "values": {"filled_shells": {"Mn 3d": {"electrons_per_atom": 5.0, "centre_eV": -3.52, "lower_mark_eV": -6.2, "upper_mark_eV": -1.2}, "Si 3p": {"electrons_per_atom": 0.9, "centre_eV": -6.31, "lower_mark_eV": -8.5, "upper_mark_eV": -3.5}, "O 2p": {"electrons_per_atom": 5.2, "centre_eV": -4.54, "lower_mark_eV": -7.9, "upper_mark_eV": -2.2}}, "shares_within_0.3_eV_of_the_valence_band_top_percent": {"Mn 3d": 57, "O 2p": 35, "Si 3p": 1, "the rest": 6}, "shares_within_0.3_eV_of_the_conduction_band_bottom_percent": {"Mn 3d": 55, "O 2p": 35, "Si 3p": 2, "the rest": 8}, "shares_of_the_highest_filled_state_percent": {"Mn 3d": 54, "O 2p": 39, "Si 3p": 1, "the rest": 5}, "shares_of_the_lowest_empty_state_percent": {"Mn 3d": 56, "O 2p": 33, "Si 3p": 2, "the rest": 9}}, "structure": {"cell": {"a": 7.081, "b": 7.594, "c": 8.627, "alpha": 96.96, "beta": 102.37, "gamma": 108.92}, "sites": [["Mg", "1a", -0.0007, -0.0003, 0], ["Mn", "1a", 0.0402, 0.3747, 0.523], ["Mn", "1a", 0.2972, 0.0973, 0.7667], ["Mn", "1a", 0.5021, 0.3798, 0.5414], ["Mn", "1a", 0.7827, 0.1341, 0.7434], ["Si", "1a", 0.1038, 0.9699, 0.3775], ["Si", "1a", 0.1982, 0.5445, 0.9033], ["Si", "1a", 0.3709, 0.7774, 0.5338], ["Si", "1a", 0.3986, 0.1521, 0.185], ["Si", "1a", 0.6283, 0.5272, 0.9321], ["Si", "1a", 0.6768, 0.9836, 0.3558], ["Si", "1a", 0.915, 0.7227, 0.7449], ["Si", "1a", 0.9242, 0.3743, 0.1174], ["O", "1a", 0.0807, 0.359, 0.7543], ["O", "1a", 0.1111, 0.5227, 0.0608], ["O", "1a", 0.1439, 0.7165, 0.8274], ["O", "1a", 0.1486, 0.7947, 0.4467], ["O", "1a", 0.1802, 0.9956, 0.2133], ["O", "1a", 0.2291, 0.1659, 0.515], ["O", "1a", 0.2983, 0.1621, 0.0037], ["O", "1a", 0.3195, 0.5629, 0.567], ["O", "1a", 0.4459, 0.5979, 0.9613], ["O", "1a", 0.4742, 0.3386, 0.3229], ["O", "1a", 0.4791, 0.9482, 0.6915], ["O", "1a", 0.5186, 0.8122, 0.4109], ["O", "1a", 0.5507, 0.3592, 0.7699], ["O", "1a", 0.5571, 0.0373, 0.1977], ["O", "1a", 0.7346, 0.4577, 0.0852], ["O", "1a", 0.7792, 0.1692, 0.5051], ["O", "1a", 0.7821, 0.5558, 0.5918], ["O", "1a", 0.8049, 0.7137, 0.8998], ["O", "1a", 0.8544, 0.1726, 0.9926], ["O", "1a", 0.8575, 0.9163, 0.3138], ["O", "1a", 0.9645, 0.9446, 0.7394], ["O", "1a", 0.9893, 0.3545, 0.3008]], "relaxed_in": "r²SCAN+U (U = 1.7 eV on Mn)", "starting_structure": "a calculated one from the Materials Project"}, "ground_state": {"method": "r²SCAN+U", "program": "our DFT code", "energy_above_hull_meV_per_atom": 73, "magnetic_order": "ferrimagnetic"}, "notes_on_the_results": {"notes": ["The remaining notes are on the crystal's structure and ground state.", "The electrons with a U may settle in several states, and this is the lowest that a search found in this cell."]}, "run_times": {"this_property": ["Our DFT code, r²SCAN+U single point with density of states (35 atoms, 80 k-points, 504-point k-mesh for the density of states, spin-polarised): 19 min on 16 vCPUs (Intel Xeon)."]}}